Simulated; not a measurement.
{"formula": "Ba2Pd6BAs", "space_group": "R-3m", "property": "optical response and colour of a metal", "method": {"name": "r²SCAN", "program": "dft", "known_error": "In our tests on 21 metals, its reflectance near 633 nm missed the measured one by 4 percentage points in the median, but by 19 to 28 in copper, TiN and AuAl₂, and in an earlier test by 38 in VN."}, "notes": ["The spectrum is that of independent particles, without local fields or spin–orbit coupling. The free electrons' damping isn't calculated, but taken as 0.1 eV. The transitions between bands are smeared by 0.1 eV, and their lifetimes, which would smooth peaks and dips, are left out.", "A reflectance is a flat surface's at normal incidence, and the colour is that of its mirror reflection in daylight. They and ε are means over polarisations. The film is free-standing and has that mean ε, and the sunlight is AM1.5G. The sphere is far smaller than the wavelength, and a value for a range is a mean over photon energy.", "The lowest plasmon is taken as the first energy at which ε₁ rises through zero with an ε₂ under 2, or under 5 if that zero is sharp. The strongest peak of energy loss can lie far higher. Over 8 eV ε₁ often grazes zero, so the plasmon can be many eV wide, and another zero could have counted. Its energy hasn't been tested against measurement."], "structure": {"cell": {"a": 6.04, "c": 18.562}, "sites": [["Ba", "6c", 0, 0, 0.2205], ["Pd", "18h", 0.1572, 0.8428, 0.6096], ["B", "3a", 0, 0, 0], ["As", "3b", 0, 0, 0.5]], "relaxed_in": "r²SCAN", "starting_structure": "a calculated one from the Alexandria database"}, "values": {"unscreened_plasma_energy_of_free_electrons_eV": 2.48, "polarisation_of_plasmon_and_onset": "none, as they are those of the mean ε", "lowest_plasmon_eV": 11.24, "interband_onset_eV": null, "reflectance_percent": {"450 nm": 41, "550 nm": 48, "633 nm": 51, "650 nm": 50}, "permittivity_at_633_nm": {"ε1": 1.1, "ε2": 18}, "interband_ε2": {"0.5 eV": 72, "0.75 eV": 40, "1 eV": 19, "1.25 eV": 13, "1.5 eV": 11, "2 eV": 18, "3 eV": 8.4, "5 eV": 5.9}, "colour_CIELAB": {"L*": 75, "a*": 2, "b*": 8, "C*": 8}, "sunlight_absorbed_by_an_opaque_piece_percent": 49, "daylight_through_a_10_nm_film_percent": 34, "width_of_hyperbolic_range_eV": 0.0, "absorption_of_a_small_sphere_in_water_um2_per_um3": {"400 to 700 nm": 22, "700 to 1350 nm": 8.2}, "mean_interband_ε2_from_800_to_2500_nm": 27}, "ground_state": {"method": "r²SCAN", "program": "dft", "energy_above_hull_meV_per_atom": 50, "magnetic_order": "none"}, "notes_on_the_results": {"notes": ["The free electrons' plasma energy is 2.48 eV (2.4 across c and 2.6 along c). The mean ε₁ first rises through zero at 1.39 eV, but with an ε₂ of 11 that is too damped to count as a plasmon. The lowest zero that is sharp, or has little loss, is the plasmon at 11.24 eV.", "Up to 8 eV, the mean ε₂ of the transitions between bands has a local peak of 18 at 1.9 eV. It is already over 1 at 0.3 eV, the lowest energy that is looked at, so no onset is given. A clear window, in which it stays under 1 just above the plasmon, is looked for only where the plasmon lies under 5 eV.", "At 633 nm, by axis, ε is −0.13 + 18i across c and 3.5 + 19i along c. Depending on the polarisation, it reflects 52% across c and 50% along c, a contrast of 2 points.", "Between 0.5 and 5 eV, a small sphere of it in water absorbs with its most prominent peak at 1.37 eV, where its cross-section for each volume is 12 μm² per μm³ and ε is −2.5 + 12i for the polarisation that absorbs most. By 5 eV that cross-section has risen further, to 56. The sphere's plasmon needs ε₁ near −3.5 and a small ε₂.", "From 1.96 eV to 2.74 eV, ε₁ is negative for one polarisation and positive for another, and that is the widest of several such stretches. But to count as hyperbolic it has to be larger in size than ε₂ in both, and no such range is 0.05 eV wide. Within that stretch it comes nearest at 2.24 eV, where ε is −3.3 + 11i across c and 2.5 + 14i along c."]}, "run_times": {"this_property": ["r²SCAN single point with independent-particle optics (10 atoms, 7×7×7 k-mesh, 171 bands, k·p interpolation between the k-points): 2.0 min on 4 vCPUs (AMD EPYC)."]}}